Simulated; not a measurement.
{"formula": "CaLa2RhO6", "space_group": "P2_1/c", "property": "Bader charges", "method": {"name": "r²SCAN, with Bader's analysis of the density", "program": "our DFT code", "known_error": "In our tests on over 100 crystals, our DFT code's and VASP's mean charges of an element differed by 0.01 e in the median, and by about 0.3 e at most, in perchlorates, where our DFT code's match a calculation with all the electrons."}, "notes": ["A Bader charge is not an oxidation state: in a salt it's usually smaller, and in an alloy it also counts how the atoms share the space.", "Our own script averages the atoms' charges, and gives any maximum of the density on a bond between two like atoms of a non-metal or metalloid to those atoms.", "The remaining notes are on the crystal's structure and ground state.", "r²SCAN can choose the wrong magnetic order, or give one to a crystal that really has none."], "caution": "The crystal's structure or ground state is in some doubt; see the notes after the results.", "structure": {"cell": {"a": 5.667, "b": 5.949, "c": 9.815, "beta": 124.4}, "sites": [["Ca", "2a", 0, 0, 0], ["La", "4e", 0.2678, 0.0577, 0.7502], ["Rh", "2d", 0.5, 0, 0.5], ["O", "4e", 0.1616, 0.0413, 0.2697], ["O", "4e", 0.2683, 0.6859, 0.0514], ["O", "4e", 0.3805, 0.214, 0.0638]], "relaxed_in": "r²SCAN", "starting_structure": "a calculated one from the Alexandria database"}, "values": {"mean_charges_e": {"Ca": 1.53, "La": 2.14, "Rh": 1.61, "O": -1.24}, "mean_basin_volumes_Å3": {"Ca": 10.7, "La": 18.3, "Rh": 10.8, "O": 13.1}}, "ground_state": {"method": "r²SCAN", "program": "our DFT code", "energy_above_hull_meV_per_atom": 2, "magnetic_order": "ferromagnetic"}, "notes_on_the_results": {"notes": ["The remaining notes are on the crystal's structure and ground state.", "Without a U, the gap in r²SCAN of a compound with moments on an open d shell can be several times too narrow.", "The ground state leaves out spin–orbit coupling, which is strong on Rh, and can change or remove the moments, and with them the order and any gap."]}, "run_times": {"this_property": ["Our DFT code, r²SCAN single point with Bader charges (20 atoms, 192 k-points, spin-polarised): 65 s on 16 vCPUs (AMD EPYC)."]}}